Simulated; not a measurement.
{"series": "Binding of NO₂⁻, to give M(II) with 1 × nitrite, at a net charge of +1", "what_changes": "the element M", "about": "These values are gathered from the members' own records, and the series may have further members that aren't given here. A pair of members is compared in the methods that have both. The methods disagree on it if two put it in opposite orders, each by more than any stated margin, and it's otherwise too close to tell if one is within that margin. Signs are counted likewise. A percentage is null where the mean size is within the margin. Agreement between methods doesn't show that they're right.", "quantities": [{"quantity": "log₁₀ K of binding, with 12 outer waters", "methods_and_checks": ["Single points in def2-TZVPD and SMD water, with any CCSD(T) in a local approximation (DLPNO) and near its basis limit, on B3LYP-D4's structures and vibrations of the lowest forms that a learned potential proposed, at 25 °C. Any CCSD(T) has ωB97M-V's outer waters. All methods share their arrangements, which scatter by about 6 kJ/mol a solute, so small differences between members may be chance. Against 553 binding constants that were measured, or follow from measured constants, ωB97M-V's values with 12 outer waters were 2.5 powers of ten off on average (50% of their mean size), with a mean error of +1.8. The other methods' average misses were: PBE0-D3(BJ) 3.3, r²SCAN-D4 2.9, CCSD(T) 2.5 (on 131). Between like-charged cases that differ only in the ion or the ligand, the 2741 changes were off by 67% of their measured mean size, and 92% of the 1754 of a power of ten or more had the right sign. Within one oxidation state, the 2708 changes were off by 67% of their measured mean size, and 92% of the 1736 of a power of ten or more had the right sign. The check of ωB97M-V, whose marks were 2 powers of ten, 50% and 85%, was missed."], "members": [{"member": "Co", "note": "[Co(H₂O)₆]²⁺ + NO₂⁻ ⇌ [Co(NO₂)(H₂O)₄]⁺ + 2 H₂O.", "ωB97M-V": 1.7, "PBE0-D3(BJ)": 3.0, "r²SCAN-D4": 2.9}, {"member": "Ni", "note": "[Ni(H₂O)₆]²⁺ + NO₂⁻ ⇌ [Ni(NO₂)(H₂O)₄]⁺ + 2 H₂O.", "ωB97M-V": 2.7, "PBE0-D3(BJ)": 3.6, "r²SCAN-D4": 3.5}, {"member": "Cu", "note": "[Cu(H₂O)₆]²⁺ + NO₂⁻ ⇌ [Cu(NO₂)(H₂O)₅]⁺ + H₂O.", "ωB97M-V": 3.9, "PBE0-D3(BJ)": 6.2, "r²SCAN-D4": 7.3}, {"member": "Zn", "note": "[Zn(H₂O)₆]²⁺ + NO₂⁻ ⇌ [Zn(NO₂)(H₂O)₄]⁺ + 2 H₂O.", "ωB97M-V": 3.9, "PBE0-D3(BJ)": 4.7, "r²SCAN-D4": 4.1, "CCSD(T)": 5.0}], "agreement": {"margin": 0.5, "all methods": {"on_each_member's_sign": {"agree": 4, "disagree": 0}, "on_each_pair's_order": {"agree": 5, "disagree": 0, "too_close_to_tell": 1}}, "PBE0-D3(BJ) against ωB97M-V": {"on_each_member's_sign": {"agree": 4, "disagree": 0}, "on_each_pair's_order": {"agree": 5, "disagree": 0, "too_close_to_tell": 1}, "mean_difference": 1.33, "mean_absolute_difference_as_percent_of_the_mean_size": 43.4, "mean_absolute_difference_in_changes_between_members_as_percent_of_their_mean_size": 62.8}, "r²SCAN-D4 against ωB97M-V": {"on_each_member's_sign": {"agree": 4, "disagree": 0}, "on_each_pair's_order": {"agree": 5, "disagree": 0, "too_close_to_tell": 1}, "mean_difference": 1.4, "mean_absolute_difference_as_percent_of_the_mean_size": 45.9, "mean_absolute_difference_in_changes_between_members_as_percent_of_their_mean_size": 128.2}}}, {"quantity": "log₁₀ K of binding, with no outer waters", "methods_and_checks": ["Single points in def2-TZVPD and SMD water, with any CCSD(T) in a local approximation (DLPNO) and near its basis limit, on B3LYP-D4's structures and vibrations of the lowest forms that a learned potential proposed, at 25 °C. Each species' form was chosen by ωB97M-V, allowing for outer waters, and so needn't be its lowest without them, or in another method. Against 553 binding constants that were measured, or follow from measured constants, ωB97M-V's values with no outer waters were 9.3 powers of ten off on average (185% of their mean size), with a mean error of +9.3. The other methods' average misses were: PBE0-D3(BJ) 10.0, r²SCAN-D4 10.1, LC-ωPBE-D3(BJ) 10.4, CCSD(T) 9.1 (on 188). Between like-charged cases that differ only in the ion or the ligand, the 2741 changes were off by 121% of their measured mean size, and 93% of the 1754 of a power of ten or more had the right sign. Within one oxidation state, the 2708 changes were off by 120% of their measured mean size, and 93% of the 1736 of a power of ten or more had the right sign. The check of ωB97M-V, whose marks were 2 powers of ten, 50% and 85%, was missed."], "members": [{"member": "Co", "note": "[Co(H₂O)₆]²⁺ + NO₂⁻ ⇌ [Co(NO₂)(H₂O)₄]⁺ + 2 H₂O.", "ωB97M-V": 4.6, "PBE0-D3(BJ)": 4.5, "r²SCAN-D4": 5.6, "LC-ωPBE-D3(BJ)": 4.8}, {"member": "Ni", "note": "[Ni(H₂O)₆]²⁺ + NO₂⁻ ⇌ [Ni(NO₂)(H₂O)₄]⁺ + 2 H₂O.", "ωB97M-V": 4.9, "PBE0-D3(BJ)": 4.8, "r²SCAN-D4": 5.9, "LC-ωPBE-D3(BJ)": 5.1}, {"member": "Cu", "note": "[Cu(H₂O)₆]²⁺ + NO₂⁻ ⇌ [Cu(NO₂)(H₂O)₅]⁺ + H₂O.", "ωB97M-V": 5.6, "PBE0-D3(BJ)": 7.6, "r²SCAN-D4": 11.1, "LC-ωPBE-D3(BJ)": 6.9}, {"member": "Zn", "note": "[Zn(H₂O)₆]²⁺ + NO₂⁻ ⇌ [Zn(NO₂)(H₂O)₄]⁺ + 2 H₂O.", "ωB97M-V": 4.9, "PBE0-D3(BJ)": 4.7, "r²SCAN-D4": 5.1, "LC-ωPBE-D3(BJ)": 4.9, "CCSD(T)": 5.9}], "agreement": {"margin": 0.5, "all methods": {"on_each_member's_sign": {"agree": 4, "disagree": 0}, "on_each_pair's_order": {"agree": 3, "disagree": 0, "too_close_to_tell": 3}}, "PBE0-D3(BJ) against ωB97M-V": {"on_each_member's_sign": {"agree": 4, "disagree": 0}, "on_each_pair's_order": {"agree": 3, "disagree": 0, "too_close_to_tell": 3}, "mean_difference": 0.4, "mean_absolute_difference_as_percent_of_the_mean_size": 12.0, "mean_absolute_difference_in_changes_between_members_as_percent_of_their_mean_size": null}, "r²SCAN-D4 against ωB97M-V": {"on_each_member's_sign": {"agree": 4, "disagree": 0}, "on_each_pair's_order": {"agree": 3, "disagree": 0, "too_close_to_tell": 3}, "mean_difference": 1.92, "mean_absolute_difference_as_percent_of_the_mean_size": 38.5, "mean_absolute_difference_in_changes_between_members_as_percent_of_their_mean_size": null}, "LC-ωPBE-D3(BJ) against ωB97M-V": {"on_each_member's_sign": {"agree": 4, "disagree": 0}, "on_each_pair's_order": {"agree": 3, "disagree": 0, "too_close_to_tell": 3}, "mean_difference": 0.425, "mean_absolute_difference_as_percent_of_the_mean_size": 8.5, "mean_absolute_difference_in_changes_between_members_as_percent_of_their_mean_size": null}}}, {"quantity": "the product's shortest bond from the centre to that ligand, in Å", "methods_and_checks": ["B3LYP-D4 in C-PCM water, with no outer waters. Each species' form was chosen by ωB97M-V, allowing for outer waters, and so needn't be its lowest without them, or in another method."], "members": [{"member": "Co", "note": "In [Co(NO₂)(H₂O)₄]⁺.", "B3LYP-D4": 2.173}, {"member": "Ni", "note": "In [Ni(NO₂)(H₂O)₄]⁺.", "B3LYP-D4": 2.132}, {"member": "Cu", "note": "In [Cu(NO₂)(H₂O)₅]⁺.", "B3LYP-D4": 2.03}, {"member": "Zn", "note": "In [Zn(NO₂)(H₂O)₄]⁺.", "B3LYP-D4": 2.19}]}]}